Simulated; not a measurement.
{"material": "amorphous SiO₂/largely crystalline HfO₂ with an oxide layer of 75% Dy and 25% Lu", "family": "dipole layers between amorphous silica and largely crystalline hafnia", "design": {"dopant": "Dy", "codopant": "Lu", "share": 25}, "added_cations_1e14_per_cm2": {"Dy": 5.44, "Lu": 1.81}, "method": "Learned potentials made this structure. NEP89 quenched the two films, and PET-MAD relaxed them, and then, with every mass set to 25 u, melted the middle of the stack at 5000 K, held it at 3200 K for 4.5 ps, cooled it to 1400 K in 9 ps and then to 100 K, and relaxed it. r²SCAN in our DFT code at 500 eV (PAW, Γ point, dipole correction) then relaxed it for up to 12 steps, towards 0.12 eV/Å. Atoms tagged 0 stayed where the potentials put them, and those tagged 2 moved as one body. The undoped stacks' and crystalline oxides' values were calculated beforehand in our DFT code, with the same PAW files. A threshold shift is the vacuum step of a blank, which is the same stack with a layer of HfO₂, less this stack's. The learned potential is poor for open 4f shells, so it melted Y in place of Dy, and only the DFT relaxation tells the two apart. There Dy is trivalent, with its 4f electrons held in the core, so their levels are left out of the gap.", "check_against_measurements": "This method missed its check: for six elements, differences between mean shifts were 0.32 V off, where 0.25 was allowed and predicting no change gives 0.44. That supports a large change's direction, and not its size. The other quantities are unchecked. Measured with Dy alone, in other stacks: about −0.25 V from a 1 nm cap, of which an unknown share reached the interface (Van Elshocht et al., Journal of Vacuum Science and Technology B 27, 209, 2009). No measured shift was compared for Lu.", "limits": "There is no silicon channel, gate metal or fixed charge, and the layer was put at the interface by hand. The potentials have no explicit long-range electrostatics. PET-MAD's energies favour large dipoles more than r²SCAN's do, so it probably exaggerates differences between layers. The slab's free faces can set its gap. The melt's height is fixed by an assumed volume for each oxide, which the added thickness mostly repeats.", "note": "This is one small glass. Its step scatters from glass to glass by 0.6 to 1.2 V, depending on the layer, so only the mean of many is a prediction. A state's shares are as our DFT code divides it among the atoms, and another division would give other shares.", "caution": "Some of these results are doubtful; see the notes after them.", "zero_of_the_shifts": "The blank only adds HfO₂ to HfO₂, which should shift nothing, yet its vacuum step lies 0.26 ± 0.05 V from that of the stack with no layer, for an unknown cause. So the zero of these shifts is unsure by about that much, and those from the blank were mostly more negative than the measured ones.", "threshold_shift_of_all_cells_V": {"mean": -0.38, "standard_error": 0.07, "cells": 128, "mean_from_the_stack_with_no_layer": -0.116}, "r2SCAN": {"vacuum_step_hafnia_less_silica_eV": -0.512, "slab_gap_eV": 4.078, "highest_filled_state_shares": {"O": 0.94, "Si": 0.0, "Hf": 0.05, "Dy": 0.01, "Lu": 0.0}, "lowest_empty_state_shares": {"O": 0.62, "Si": 0.07, "Hf": 0.08, "Dy": 0.18, "Lu": 0.04}, "threshold_shift_V": -1.383, "largest_force_left_eV_per_angstrom": 0.08, "dopants": {"Dy": {"effective_coordination_number": 5.0, "oxygen_bond_angstrom": 2.236, "share_of_its_oxygens_on_Si": 0.56, "share_of_its_oxygens_on_Hf": 0.52}, "Lu": {"effective_coordination_number": 5.43, "oxygen_bond_angstrom": 2.204, "share_of_its_oxygens_on_Si": 0.73, "share_of_its_oxygens_on_Hf": 0.45}}, "Si_O_Si_bridges": 39, "oxygens_on_one_Si": 19, "O_O_bonds": 0}, "structure_from_the_learned_potentials": {"cell_angstrom": [10.5, 10.5, 29.0], "elements": "O O O O Si Si O Si Si Si Si O O Si O O O O Si O O O Si O O O Si Si O Si Si Si Si O O O O Si O O O Si O Si O O O O Si O O O O O O Si Si O Si O O O O O Si O O O O Si O O Hf O O O O O O O O O O O O O O Hf O Hf O Hf O O Hf O O O O O Hf Hf O Hf O O O O O Hf O Hf Hf Hf O Hf O Hf O Hf O O O O O O Hf Hf Hf O Hf O O O Hf Hf Hf O O O O Hf Hf O O Dy O O O O Lu Dy O O Dy O Dy O Lu O O Dy O Dy", "tags": "11100110101111110100100100100100010101110111101110000011010011101010010111211112112221122211221212112121222222211222121212121112221211212112111211111111111111111111", "positions_angstrom": [[1.755, 2.719, 9.738], [7.67, 7.439, 14.882], [5.397, 6.702, 13.128], [1.158, 9.436, 7.204], [10.282, 9.322, 8.011], [6.267, 5.489, 12.383], [2.861, 2.272, 12.25], [3.871, 9.848, 6.519], [3.552, 10.015, 13.966], [7.702, 5.45, 6.47], [3.983, 0.157, 9.387], [4.157, 6.888, 10.804], [9.355, 5.176, 15.102], [0.23, 0.514, 16.795], [3.475, 8.606, 12.698], [3.399, 1.105, 14.759], [6.388, 6.367, 6.271], [0.674, 1.11, 11.568], [8.786, 3.986, 8.863], [4.925, 8.612, 6.349], [10.263, 4.498, 9.134], [4.45, 1.598, 8.84], [5.206, 7.167, 7.032], [8.779, 0.837, 10.676], [5.641, 7.363, 8.597], [8.546, 9.056, 5.431], [3.968, 7.108, 12.405], [4.771, 2.083, 7.327], [7.656, 3.997, 5.736], [1.269, 4.295, 9.73], [1.164, 9.407, 5.593], [3.706, 4.853, 7.927], [9.131, 0.048, 5.834], [4.84, 4.949, 9.113], [3.899, 6.18, 6.991], [8.014, 3.369, 10.169], [9.299, 10.493, 7.463], [7.942, 5.855, 14.835], [6.922, 9.329, 12.072], [2.774, 6.207, 13.038], [9.624, 7.906, 7.55], [10.102, 10.46, 10.986], [10.015, 9.416, 12.214], [8.068, 2.17, 11.315], [5.192, 10.095, 10.303], [0.422, 7.996, 5.185], [2.737, 0.356, 10.374], [6.578, 6.051, 10.865], [5.333, 6.329, 9.816], [3.931, 3.467, 7.095], [6.352, 2.299, 7.195], [4.395, 0.877, 6.284], [0.125, 0.099, 5.127], [2.744, 9.601, 5.334], [8.859, 2.806, 12.544], [2.08, 1.71, 10.948], [9.46, 7.758, 5.915], [9.396, 10.396, 16.206], [7.792, 2.586, 6.541], [8.871, 6.288, 5.694], [1.154, 4.762, 11.238], [6.555, 1.518, 11.736], [0.619, 1.844, 15.891], [8.246, 1.367, 5.552], [5.901, 10.466, 11.716], [8.867, 2.793, 7.752], [5.561, 4.11, 12.503], [2.251, 5.004, 8.626], [7.91, 5.144, 8.076], [7.264, 4.031, 16.999], [3.472, 9.816, 8.107], [10.48, 9.614, 9.617], [10.326, 3.742, 16.228], [3.384, 4.02, 18.218], [1.45, 9.494, 23.87], [1.627, 7.361, 18.324], [3.217, 5.929, 20.094], [3.664, 6.425, 16.087], [1.342, 5.09, 16.557], [6.693, 5.996, 23.873], [5.673, 6.373, 19.144], [3.709, 3.69, 15.118], [1.765, 7.744, 22.053], [9.508, 9.499, 23.82], [9.505, 6.003, 23.828], [0.106, 1.191, 18.301], [6.819, 5.16, 15.796], [5.546, 0.746, 23.441], [4.295, 4.254, 21.86], [8.137, 6.0, 22.351], [3.147, 9.609, 20.152], [4.176, 7.832, 19.634], [4.295, 0.747, 21.855], [7.021, 4.248, 22.057], [4.82, 4.449, 19.576], [7.02, 0.748, 22.057], [5.639, 2.801, 20.095], [4.251, 6.006, 23.818], [8.212, 6.163, 20.295], [8.345, 2.943, 16.431], [5.549, 4.248, 23.445], [2.094, 0.592, 19.224], [7.019, 7.748, 22.059], [1.752, 5.283, 18.574], [1.768, 0.746, 22.053], [9.547, 0.748, 21.867], [9.507, 2.498, 23.822], [6.694, 9.498, 23.873], [1.766, 4.25, 22.047], [2.883, 9.496, 22.337], [4.252, 9.499, 23.81], [9.206, 0.645, 19.729], [4.299, 2.493, 16.707], [0.303, 0.746, 23.448], [9.546, 4.25, 21.868], [5.545, 7.747, 23.445], [0.136, 3.919, 18.284], [0.303, 4.247, 23.448], [9.218, 7.757, 18.387], [0.3, 7.745, 23.451], [0.485, 9.824, 19.88], [1.449, 5.993, 23.871], [4.104, 8.335, 17.725], [1.45, 2.5, 23.864], [1.538, 10.054, 17.023], [2.554, 2.167, 20.214], [2.507, 5.342, 14.92], [2.886, 5.998, 22.34], [8.135, 9.498, 22.349], [4.252, 2.499, 23.809], [9.26, 4.487, 19.712], [6.694, 2.498, 23.869], [8.409, 9.311, 20.272], [3.844, 1.06, 18.071], [8.137, 2.498, 22.347], [10.412, 7.868, 19.842], [2.884, 2.499, 22.335], [5.802, 8.974, 19.879], [8.708, 2.561, 20.233], [9.548, 7.745, 21.867], [0.373, 5.807, 19.991], [2.414, 8.212, 16.617], [7.323, 7.807, 19.135], [4.295, 7.746, 21.857], [8.04, 4.846, 18.128], [7.342, 0.31, 16.646], [4.809, 0.17, 12.962], [4.069, 9.061, 15.195], [5.806, 1.702, 15.66], [1.453, 7.387, 15.061], [1.261, 8.071, 13.098], [10.096, 4.663, 12.717], [7.461, 0.733, 18.678], [10.095, 6.813, 12.75], [5.519, 7.548, 16.06], [5.804, 3.602, 17.565], [8.384, 8.065, 12.846], [7.712, 5.565, 13.176], [1.519, 1.689, 13.893], [0.943, 3.85, 14.293], [1.888, 10.056, 13.752], [4.868, 2.382, 13.548], [6.845, 8.687, 17.313], [5.382, 0.728, 19.838]]}, "structure_after_r2SCAN": {"cell_angstrom": [10.5, 10.5, 29.0], "elements": "O O O O Si Si O Si Si Si Si O O Si O O O O Si O O O Si O O O Si Si O Si Si Si Si O O O O Si O O O Si O Si O O O O Si O O O O O O Si Si O Si O O O O O Si O O O O Si O O Hf O O O O O O O O O O O O O O Hf O Hf O Hf O O Hf O O O O O Hf Hf O Hf O O O O O Hf O Hf Hf Hf O Hf O Hf O Hf O O O O O O Hf Hf Hf O Hf O O O Hf Hf Hf O O O O Hf Hf O O Dy O O O O Lu Dy O O Dy O Dy O Lu O O Dy O Dy", "tags": "11100110101111110100100100100100010101110111101110000011010011101010010111211112112221122211221212112121222222211222121212121112221211212112111211111111111111111111", "positions_angstrom": [[1.714, 2.633, 9.56], [7.734, 7.531, 14.531], [5.341, 6.71, 13.062], [1.158, 9.436, 7.204], [10.282, 9.322, 8.011], [6.216, 5.498, 12.308], [2.837, 2.298, 12.099], [3.871, 9.848, 6.519], [3.481, 10.042, 13.808], [7.702, 5.45, 6.47], [3.99, 0.15, 9.373], [4.13, 6.865, 10.723], [9.392, 5.27, 14.908], [0.246, 0.518, 16.608], [3.411, 8.613, 12.543], [3.343, 1.111, 14.617], [6.388, 6.367, 6.271], [0.63, 1.122, 11.472], [8.786, 3.986, 8.863], [4.925, 8.612, 6.349], [10.262, 4.511, 9.108], [4.45, 1.598, 8.84], [5.206, 7.167, 7.032], [8.731, 0.86, 10.576], [5.641, 7.363, 8.597], [8.546, 9.056, 5.431], [3.909, 7.112, 12.31], [4.771, 2.083, 7.327], [7.656, 3.997, 5.736], [1.268, 4.218, 9.671], [1.164, 9.407, 5.593], [3.706, 4.853, 7.927], [9.131, 0.048, 5.834], [4.869, 4.932, 9.086], [3.899, 6.18, 6.991], [8.011, 3.414, 10.173], [9.299, 10.493, 7.463], [7.988, 5.953, 14.654], [6.918, 9.434, 12.092], [2.71, 6.201, 12.881], [9.624, 7.906, 7.55], [10.041, 10.48, 10.937], [9.901, 9.415, 12.131], [8.028, 2.166, 11.275], [5.225, 10.067, 10.228], [0.422, 7.996, 5.185], [2.73, 0.321, 10.339], [6.6, 6.154, 10.828], [5.331, 6.322, 9.785], [3.931, 3.467, 7.095], [6.352, 2.299, 7.195], [4.395, 0.877, 6.284], [0.125, 0.099, 5.127], [2.744, 9.601, 5.334], [8.814, 2.74, 12.527], [2.046, 1.693, 10.833], [9.46, 7.758, 5.915], [9.413, 10.383, 16.046], [7.792, 2.586, 6.541], [8.871, 6.288, 5.694], [1.179, 4.545, 11.21], [6.496, 1.562, 11.638], [0.605, 1.868, 15.733], [8.246, 1.367, 5.552], [5.875, 10.502, 11.648], [8.867, 2.793, 7.752], [5.467, 4.146, 12.297], [2.251, 5.004, 8.626], [7.91, 5.144, 8.076], [7.266, 4.052, 16.709], [3.472, 9.816, 8.107], [10.467, 9.608, 9.603], [10.273, 3.764, 16.063], [3.393, 3.95, 17.936], [1.471, 9.421, 23.58], [1.679, 7.342, 18.138], [3.248, 5.852, 19.822], [3.64, 6.406, 15.864], [1.292, 5.135, 16.366], [6.713, 5.923, 23.583], [5.698, 6.303, 18.844], [3.664, 3.67, 14.902], [1.785, 7.671, 21.763], [9.529, 9.426, 23.53], [9.525, 5.93, 23.538], [0.13, 1.176, 18.11], [6.834, 5.296, 15.604], [5.566, 0.673, 23.152], [4.316, 4.18, 21.57], [8.158, 5.926, 22.061], [3.183, 9.548, 19.87], [4.211, 7.763, 19.357], [4.316, 0.673, 21.565], [7.041, 4.175, 21.767], [4.839, 4.379, 19.292], [7.04, 0.674, 21.767], [5.661, 2.732, 19.778], [4.272, 5.933, 23.528], [8.216, 6.07, 20.004], [8.298, 2.967, 16.056], [5.57, 4.175, 23.155], [2.116, 0.541, 18.989], [7.04, 7.675, 21.77], [1.775, 5.23, 18.349], [1.789, 0.673, 21.763], [9.568, 0.675, 21.577], [9.527, 2.424, 23.532], [6.714, 9.425, 23.583], [1.786, 4.177, 21.757], [2.904, 9.422, 22.047], [4.272, 9.426, 23.52], [9.2, 0.575, 19.454], [4.283, 2.454, 16.486], [0.323, 0.673, 23.158], [9.567, 4.177, 21.578], [5.565, 7.674, 23.156], [0.2, 3.822, 18.077], [0.324, 4.174, 23.159], [9.258, 7.671, 18.105], [0.321, 7.672, 23.161], [0.5, 9.764, 19.615], [1.47, 5.92, 23.581], [4.141, 8.299, 17.457], [1.47, 2.427, 23.574], [1.557, 10.057, 16.805], [2.582, 2.137, 19.941], [2.458, 5.323, 14.742], [2.906, 5.925, 22.05], [8.156, 9.425, 22.059], [4.273, 2.426, 23.519], [9.296, 4.413, 19.456], [6.714, 2.424, 23.579], [8.428, 9.23, 19.977], [3.868, 1.002, 17.83], [8.158, 2.424, 22.058], [10.447, 7.813, 19.563], [2.905, 2.426, 22.045], [5.835, 8.891, 19.594], [8.708, 2.489, 19.947], [9.568, 7.672, 21.577], [0.388, 5.752, 19.74], [2.414, 8.202, 16.418], [7.356, 7.731, 18.84], [4.315, 7.673, 21.567], [8.179, 4.791, 17.791], [7.334, 0.231, 16.35], [4.715, 0.206, 12.805], [4.015, 9.062, 14.997], [5.789, 1.696, 15.412], [1.405, 7.393, 14.886], [1.176, 8.087, 12.949], [10.044, 4.618, 12.597], [7.459, 0.66, 18.382], [10.107, 6.759, 12.408], [5.493, 7.543, 15.779], [5.818, 3.622, 17.282], [8.293, 7.897, 12.407], [7.687, 5.513, 13.035], [1.481, 1.723, 13.741], [0.892, 3.855, 14.147], [1.828, 10.085, 13.571], [4.83, 2.403, 13.384], [6.865, 8.615, 17.03], [5.398, 0.648, 19.548]]}, "notes_on_the_results": {"known_limit": "Where our DFT code holds a lanthanide's 4f shell in the core, it uses pslibrary's PAW files with an added f projector. That projector was set by agreement with VASP, so a repeat in VASP isn't wholly independent. "}, "run_times": ["melt and quench of 2 cells with the learned potential PET-MAD, 64 runs (164 atoms): 1,991 to 6,834 s each on 4 vCPUs (AMD EPYC, Intel Xeon).", "r²SCAN relaxation in our DFT code, 128 runs (164 atoms): 151 to 884 s each on 16 vCPUs (AMD EPYC, Intel Xeon).", "HSE06 single point in our DFT code, 4 runs (164 atoms): 485 to 964 s each on 16 vCPUs (AMD EPYC, Intel Xeon)."]}